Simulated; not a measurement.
{"formula": "K2ZnSiSe4", "space_group": "Fddd", "property": "refractive index and optical absorption", "method": {"name": "r²SCAN+rVV10 by independent particles, moved to HSE06's gap, without excitons, local fields, phonons or spin–orbit coupling", "program": "dft", "known_error": "In our tests on 54 crystals with direct gaps over 1.2 eV, it missed the refractive index measured below the gap by 3% on average, while Abbe numbers were about a quarter too high, and absorption near the edge was often only half the measured."}, "notes": ["The onsets share the error of HSE06's gap. In our tests on 150 semiconductors to which it gave 1 to 4 eV, HSE06 missed the measured gap by 0.3 eV on average, and was up to about 1 eV too narrow in ionic ones.", "The remaining notes are on the crystal's structure and ground state.", "The gap in r²SCAN+rVV10 is typically 20 to 30% too narrow, by our tests."], "structure": {"origin_choice": 2, "cell": {"a": 6.023, "b": 13.305, "c": 22.463}, "sites": [["K", "16g", 0.125, 0.125, 0.4412], ["Zn", "8a", 0.125, 0.125, 0.125], ["Si", "8b", 0.125, 0.125, 0.625], ["Se", "32h", 0.1002, 0.278, 0.933]], "relaxed_in": "r²SCAN+rVV10", "starting_structure": "a calculated one from the Alexandria database"}, "values": {"refractive_index_at_long_wavelengths": 2.14, "electronic_permittivity": 4.56, "refractive_index_at_589_nm": 2.23, "refractive_index_at_589_nm_by_polarisation": {"along a": 2.3, "along b": 2.17, "along c": 2.2}, "birefringence_at_long_wavelengths": 0.121, "birefringence_at_589_nm": 0.135, "abbe_number": 17, "onset_of_direct_absorption_at_1_per_μm_eV": 3.87, "onset_above_band_gap_eV": 0.29, "onset_of_direct_absorption_at_10_per_μm_eV": 4.13, "direct_absorption_at_589_nm_per_μm": 0, "efficiency_of_an_ideal_solar_cell_0.5_μm_thick_by_direct_absorption_percent": 0.2}, "ground_state": {"method": "r²SCAN+rVV10", "program": "dft", "energy_above_hull_meV_per_atom": 6, "magnetic_order": "none"}, "notes_on_the_results": {"notes": ["Every transition is moved up by 0.54 eV, which makes the least direct gap 3.60 eV, as in HSE06. The band gap in HSE06 is 3.58 eV, and without phonons nothing is absorbed between the two.", "The transition across r²SCAN+rVV10's least direct gap, at Γ, is weak: its Kane energy 2|p|²/m is 0.02 eV, as a mean over polarisations (0.05 along a, 0.00 along b and 0.00 along c). The first transition at that point whose mean Kane energy is 1 eV or more lies 0.37 eV higher.", "Some polarisation reaches 1 per μm at 3.86 eV, and at 3.96 eV all of them do, a spread of 0.10 eV. By axis, it is first reached at 3.96 eV along a, 3.92 eV along b and 3.86 eV along c.", "Up to 11 eV, the mean ε₂, smoothed by 0.1 eV, has a peak of 8.0 at 6.8 eV."]}, "run_times": {"this_property": ["HSE06 single point with band energies (16 atoms, 24 k-points, bands at 3 k-points): 52 s on 16 vCPUs (Intel Xeon).", "r²SCAN+rVV10 single point with independent-particle optics (16 atoms, 48 k-points, 24-point k-mesh for the optics, 178 bands, k·p interpolation between the k-points): 3.1 min on 4 vCPUs (Intel Xeon).", "r²SCAN+rVV10 single point with independent-particle optics (16 atoms, 48 k-points, 1 k-point for the optics, 35 empty bands): 90 s on 4 vCPUs (Intel Xeon).", "Together these used 32 vCPU-minutes."]}}